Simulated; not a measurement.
{"formula": "VRhIrGa", "space_group": "I-4m2", "property": "magnetic ground state among collinear orders", "method": {"name": "r²SCAN", "program": "dft", "known_error": "On metals of V to Ni other than oxides and halides in our tests, it told rightly whether a magnet has a net moment or is an antiferromagnet in 82 of 96, made strong magnets' net moments 14% too large on average, and gave moments to 13 of 22 that have no magnetic order. Its competing phases and elements may have used any of our builds. Put on one zero, their energies agreed within 0.13 meV per atom in nine of ten, but about one magnetic run in fifty ended in another state."}, "notes": ["The moments are spins alone, and a site's is that within a sphere whose radius is about 0.4 of its atom's shortest bond.", "The values with spin–orbit coupling rest on a further run, with no atom moved and the spins started along c. All the others leave it out.", "The polarisation is averaged over about 0.1 eV.", "Moments that are too large can reverse the polarisation's sign, as they do in iron.", "In our tests r²SCAN made most magnetic metals' net moments too large, a few by over half. A weak moment can be several times too large, and even a large one may not be real."], "caution": "Some of these results are doubtful; see the notes after them.", "structure": {"cell": {"a": 3.961, "c": 6.984}, "sites": [["V", "2a", 0, 0, 0], ["Rh", "2c", 0, 0.5, 0.25], ["Ir", "2d", 0, 0.5, 0.75], ["Ga", "2b", 0, 0, 0.5]], "relaxed_in": "r²SCAN", "starting_structure": "a calculated one from the Alexandria database"}, "values": {"magnetic_order": "ferromagnetic", "kind_of_order_is_decided_in_this_method": true, "net_moment_μB_per_formula_unit": 0.46, "magnetisation_T": 0.098, "site_moments_μB": {"V": [0.84, 0.03]}, "spin_polarisation_at_fermi_level_percent": 35, "with_spin_orbit": {"sizes_of_spin_moments_μB": {"V": {"from": 0.12, "to": 0.84}}, "net_spin_moment_μB_per_formula_unit": 0.51}, "without_it_on_the_same_k_points": {"sizes_of_spin_moments_μB": {"V": {"from": 0.14, "to": 0.87}}, "net_spin_moment_μB_per_formula_unit": 0.53}, "list_of_orders": [{"order": "parallel spins", "energy_meV_per_magnetic_atom": -13.8}, {"order": "parallel spins (0.3 μB on V)", "energy_meV_per_magnetic_atom": 0}, {"order": "spins opposed in half of the V–V pairs at 3.95 Å and half at 4.48 Å", "energy_meV_per_magnetic_atom": 1.5}, {"order": "spins opposed in none of the V–V pairs at 3.95 Å and all at 4.48 Å", "energy_meV_per_magnetic_atom": 1.8}]}, "ground_state": {"method": "r²SCAN", "program": "dft", "energy_above_hull_meV_per_atom": 68}, "notes_on_the_results": {"notes": ["By their coarse meshes of k-points, the list's energies can be several meV off.", "This is the lowest state found from five collinear starts. The list's distances and energies, per magnetic atom, are from rougher runs with fewer k-points, on the structure relaxed from parallel spins. With the full k-points, and relaxed only where that promised a gain, the best other state lies 18.6 meV per magnetic atom higher. The list leaves out the state without moments, which lies at +5.8. The atoms that count as magnetic here are half of the V."]}}